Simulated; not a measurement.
{"formula": "Ca2CuZn2P3", "space_group": "P6_3/mmc", "property": "point defect", "of": {"defect": "Cu on Zn's site"}, "method": {"name": "r²SCAN supercell at one k-point, searched from several starting structures in PBEsol, corrected for its size, and set against HSE06's band edges", "program": "VASP 6.6.1, with our DFT code for the band edges and the permittivity, and pydefect 0.10.1 for the correction", "known_error": "This sort of defect wasn't checked systematically, but donors' levels deeper than 0.1 eV were 0.4 eV from measured ones on average, and anion vacancies' 0.6 eV; formation energies were 0.5 eV off for Schottky and Frenkel pairs, nearly all in halides, and a like calculation of neutral oxygen vacancies was 0.8 eV off."}, "notes": ["Charges from +1 to −3 were calculated, in a supercell of 112 atoms whose images lie 10.6 Å apart. There, at one mean-value k-point, away from Γ, VASP relaxed 15 defect structures with PBEsol, and then, with r²SCAN, the best at each charge that the defect held. A relaxation stops, often at its first step in the second functional, once it is predicted to gain under 4 meV more in the first or 8 meV in the second, and that gain is counted. One that runs out of steps may have up to 50 meV left. The size correction (after Kumagai and Oba) uses a static permittivity of 16 to 20 by axis.", "Where Cu has a partly filled d or f shell, its levels are less sure, since r²SCAN misplaces such a shell.", "Only the nearest neighbours are listed, so longer bonds may be left out."], "caution": "Some of these results are doubtful; see the notes after them.", "structure": {"cell": {"a": 4.015, "c": 21.465}, "sites": [["Ca", "4e", 0, 0, 0.1586], ["Cu", "2c", "1/3", "2/3", 0.25], ["Zn", "4f", "1/3", "2/3", 0.5424], ["P", "2d", "1/3", "2/3", 0.75], ["P", "4f", "1/3", "2/3", 0.0749]], "relaxed_in": "r²SCAN", "starting_structure": "a measured one from the Crystallography Open Database"}, "values": {"host_band_gap_eV": 0.88, "stable_charges": [0, -1], "further_charges_may_be_stable": true, "transition_levels": [{"charges": "0/-1", "above_valence_band_eV": null, "below_conduction_band_eV": null}], "formation_energy_with_fermi_level_at_valence_band_top_eV": {"0": null, "-1": -0.02}, "formation_energy_with_fermi_level_in_mid_gap_eV": -0.47, "growth_for_these_energies": {"favours_the_defect": "most", "chemical_potentials_from_elements_at_0_K_eV": {"Cu": -0.12, "Zn": -0.57}, "in_equilibrium_with": ["solid Ca₃Cu₂Zn₂P₄ from the Materials Project", "solid CaCu₄P₂ from the Materials Project", "solid Ca₂Cu₃P₄ from OQMD"]}, "opposite_growth": {"chemical_potentials_from_elements_at_0_K_eV": {"Cu": -0.17, "Zn": -0.1}, "in_equilibrium_with": ["solid CaZn₂P₂ from the Materials Project", "solid Cu₅Zn₈ from the Materials Project", "solid Ca₂ZnP₂ (structure by analogy)"], "adds_to_formation_energy_eV": 0.51}}, "ground_state": {"method": "r²SCAN", "program": "our DFT code", "energy_above_hull_meV_per_atom": 0, "magnetic_order": "none"}, "notes_on_the_results": {"notes": ["Aligned by the mean electrostatic potential, HSE06's valence-band top lies 0.30 eV below r²SCAN's, and its conduction-band bottom 0.14 eV above r²SCAN's, whose gap is 0.44 eV with the supercell's settings. Unless it is said below, a deep level stays put while those edges move, so its depth changes by that edge's shift.", "The level (0/−1) isn't settled: at a charge of 0, not every starting structure settled in the search for a distortion that traps its hole. It isn't known whether the defect can turn positive.", "At a charge of −1, it has 4 P at 2.38 to 2.54 Å and 3 Zn at 2.83 to 2.87 Å, where Zn had 4 P at 2.42 to 2.52 Å and 3 Zn at 2.95 Å.", "These further numbers aren't settled. With a calculated band mass of 0.37 free-electron masses, a hydrogen-like model would bind the hole at a charge of 0 by roughly 0.016 eV.", "These numbers aren't settled, and are only for information. With the Fermi level at the valence-band top, the formation energy came out at −0.04 eV or less at a charge of 0. A bound isn't a run's energy, but that of the next charge with a weakly bound carrier added.", "When neutral it costs about nothing, so it mixes freely with the host.", "The remaining notes are on the crystal's structure and ground state.", "In r²SCAN, a gap as narrow as this crystal's is often half the real one, or less."]}, "run_times": {"this_property": ["Our DFT code, r²SCAN single point (16 atoms, 72 k-points): 12 s on 4 vCPUs (AMD EPYC).", "Our DFT code, HSE06 single point with band energies (16 atoms, 98 k-points, bands at 1 k-point): 2.2 min on 16 vCPUs (AMD EPYC).", "Our DFT code, r²SCAN single point with band energies (16 atoms, 98 k-points, bands at 4 k-points): 12 s on 4 vCPUs (AMD EPYC).", "Our DFT code, r²SCAN DFPT Γ-point phonons, permittivity and Born charges with their ground state (16 atoms, 162 k-points, further k-points of its own for the field's response): 1.8 min on 16 vCPUs (AMD EPYC).", "pydefect, finite-size charge corrections, 14 runs: 2 to 4 s each on 4 vCPUs, summing to 36 s.", "Its runs, timed or not, include those on the perfect crystal, and any on an element, but not those behind its hull of competing phases."]}}